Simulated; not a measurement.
{"formula": "GaAl3P4", "space_group": "P-43m", "property": "core-level binding energy in X-ray photoemission", "of": {"line": "Al 2p3/2"}, "method": {"name": "HSE06 without the valence electrons' spin–orbit coupling, with a core electron taken out of one atom in a supercell of 32 atoms, and the valence electrons relaxed (ΔSCF)", "program": "dft", "known_error": "In our tests without moments, this calculation in HSE06 missed 25 measured lines of B to Ti by 0.45 eV on average, mostly on the low side."}, "notes": ["The hole leaves the supercell charged. The DFT code adds 0.31 eV for its periodic images, with the electrons' permittivity of 7.8 that it gives in r²SCAN.", "Counted from the valence band's top, an energy tells as much of that top as of the atom's charge, and a spectrum that is counted from the Fermi level would lie higher.", "The energies are the calculation's own, with no measured line to set their scale. In the supercell, the DFT code's search for a lower state of the electrons was off. Satellites, vibrations and surfaces are left out.", "The remaining notes are on the crystal's structure and ground state.", "The gap in r²SCAN is typically 20 to 30% too narrow, by our tests."], "values": {"binding_energy_from_the_valence_band_top_eV": 72.35, "counted_from": "the valence band's top"}, "structure": {"cell": {"a": 5.474}, "sites": [["Ga", "1a", 0, 0, 0], ["Al", "3c", 0, 0.5, 0.5], ["P", "4e", 0.2502, 0.2502, 0.2502]], "relaxed_in": "r²SCAN", "starting_structure": "an ordered model of a disordered alloy, made by putting other elements into a structure from the Materials Project or the Crystallography Open Database and relaxing it with the learned potential PET-OMat"}, "ground_state": {"method": "r²SCAN", "program": "dft", "energy_above_hull_meV_per_atom": 3, "magnetic_order": "none"}, "notes_on_the_results": {"notes": ["The same calculation in plain r²SCAN gives 74.12 eV. Part of that difference is the core's own, and alike in all of the element's crystals."]}, "run_times": {"this_property": ["HSE06 single point (8 atoms, 108 k-points): 11 s on 16 vCPUs (AMD EPYC).", "r²SCAN DFPT permittivity and Born charges with their ground state (8 atoms, 108 k-points, further k-points of its own for the field's response): 18 s on 4 vCPUs (AMD EPYC).", "pydefect, image-charge correction: 2 s on 4 vCPUs (AMD EPYC).", "HSE06 ΔSCF core-level binding energy from a ground state and a spin-polarised core-hole run (32 atoms, 3×3×3 k-mesh): 8.0 min on 16 vCPUs (AMD EPYC).", "r²SCAN single point (8 atoms, 108 k-points): 5 s on 4 vCPUs (AMD EPYC).", "r²SCAN ΔSCF core-level binding energy from a ground state and a spin-polarised core-hole run (32 atoms, 3×3×3 k-mesh): 23 s on 16 vCPUs (AMD EPYC).", "Together these used 2.3 vCPU-hours."]}}